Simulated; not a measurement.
{"formula": "Sr2PdMoO6", "space_group": "C2/m", "property": "effective masses", "method": {"name": "r²SCAN without spin–orbit coupling or phonons, as the bare bands' conductivity masses, averaged over each edge's carriers at 300 K", "program": "The DFT code and BoltzTraP2 26.3.1"}, "notes": ["A carrier's mass is the harmonic mean over directions.", "The distance to the next band is the least at one k-point, among the states within 0.1 eV of the edge.", "Values are capped at 50 mₑ. A heavier mass is only rough, and the interpolation's noise can make it far too light.", "Coordinates of k are in the reciprocal axes of the conventional cell.", "The remaining notes are on the crystal's structure and ground state.", "In our tests on compounds of Rh, Ir, Pd, Pt or Au with oxygen or a halogen, the gap in r²SCAN was typically 30 to 50% narrower than HSE06's, which may itself be too wide."], "caution": "Some of these results are doubtful; see the notes after them.", "structure": {"cell": {"a": 10.469, "b": 5.418, "c": 5.2, "beta": 112.91}, "sites": [["Sr", "4i", 0.2329, 0, 0.7151], ["Pd", "2a", 0, 0, 0], ["Mo", "2d", 0, 0.5, 0.5], ["O", "4i", 0.3201, 0, 0.2248], ["O", "8j", 0.0637, 0.2497, 0.3089]], "relaxed_in": "r²SCAN", "starting_structure": "a calculated one from the Alexandria database"}, "values": {"electron_mass_mₑ": 0.73, "electron_masses_by_direction_mₑ": {"at 11° from c": 0.47, "along b": 0.55, "at 11° from the normal to the bc plane": 5.6}, "electron_density_of_states_mass_mₑ": 1.1, "effective_density_of_conduction_states_at_300_K_per_cm3": 2.9e+19, "conduction_bottom_at": "Γ", "distance_to_the_next_conduction_band_eV": 0.96, "hole_mass_mₑ": 2.8, "hole_masses_by_direction_mₑ": {"along b": 1.9, "along c": 1.9, "normal to the bc plane": "over 50"}, "hole_density_of_states_mass_mₑ": 5.9, "effective_density_of_valence_states_at_300_K_per_cm3": 3.6e+20, "valence_top_at": "near k = (0.02, 0.52, −0.5)", "distance_to_the_next_valence_band_eV": 0.21}, "ground_state": {"method": "r²SCAN", "program": "dft", "energy_above_hull_meV_per_atom": 103, "magnetic_order": "none"}, "notes_on_the_results": {"notes": ["Holes, whose edge lies at a point near k = (0.02, 0.52, −0.5): 1.86 mₑ along b, 1.89 along c and 140 normal to the bc plane, with a harmonic mean of 2.79. Their density-of-states mass, with all bands and valleys, is 5.86 mₑ. At the edge's own wavevector, the next band lies 0.34 eV lower. Among the states within 0.1 eV of the edge, that vertical distance falls to about 0.21 eV.", "The gap of these bands, 1.19 eV, is well under HSE06's with spin–orbit coupling, 2.46, so their edges may be other states than the real ones, or have other shapes."], "on_the_method": {"known_error": "These bands' gap is far from HSE06's, which our tests don't cover, and a light band's mass can then be off by a factor of two or more."}}, "run_times": {"this_property": ["r²SCAN single point with band energies, 2 runs (10 atoms, 72 k-points): 8 s (bands at 1 k-point) and 16 s (bands at 121 k-points) on 4 vCPUs (AMD EPYC).", "r²SCAN single point with band energies, 4 runs (10 atoms, 72 k-points): from 6 s (bands at 257 k-points) to 11 s (bands at 299 k-points) on 16 vCPUs (AMD EPYC), summing to 34 s.", "BoltzTraP2, band interpolation and Boltzmann transport (10 atoms, 4 bands, 637 irreducible k-points): 10 s on 4 vCPUs (AMD EPYC).", "Together these used 11 vCPU-minutes."]}}